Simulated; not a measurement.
{"formula": "Y2HfSi2", "space_group": "P4/mbm", "property": "Bader charges", "method": {"name": "r²SCAN, with Bader's analysis of the density", "program": "our DFT code", "known_error": "In our tests on over 100 crystals, our DFT code's and VASP's mean charges of an element differed by 0.01 e in the median, and by about 0.3 e at most, in perchlorates, where our DFT code's match a calculation with all the electrons."}, "notes": ["A Bader charge is not an oxidation state: in a salt it's usually smaller, and in an alloy it also counts how the atoms share the space.", "Our own script averages the atoms' charges, and gives any maximum of the density on a bond between two like atoms of a non-metal or metalloid to those atoms.", "Electrons between the atoms, as in an electride, count as an atom's unless the density has a maximum there.", "The values leave out spin–orbit coupling."], "caution": "The crystal's structure or ground state is in some doubt; see the notes after the results.", "structure": {"cell": {"a": 7.216, "c": 4.21}, "sites": [["Y", "4g", 0.1768, 0.6768, 0], ["Hf", "2b", 0, 0, 0.5], ["Si", "4h", 0.3774, 0.8774, 0.5]], "relaxed_in": "r²SCAN", "starting_structure": "a calculated one from the Alexandria database"}, "values": {"mean_charges_e": {"Y": 1.52, "Hf": 0.55, "Si": -1.8}, "mean_basin_volumes_Å3": {"Y": 16.2, "Hf": 23.6, "Si": 26.8}}, "ground_state": {"method": "r²SCAN", "program": "our DFT code", "energy_above_hull_meV_per_atom": 103, "magnetic_order": "ferromagnetic"}, "notes_on_the_results": {"notes": ["The remaining notes are on the crystal's structure and ground state.", "DFT often gives a metal weak moments that the real one lacks, so this one's may not be real."]}, "run_times": {"this_property": ["Our DFT code, r²SCAN single point with Bader charges (10 atoms, 384 k-points, spin-polarised): 2.8 min on 4 vCPUs (Intel Xeon)."]}}